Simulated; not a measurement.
{"formula": "AlGe", "space_group": "P-1", "property": "relaxed structure and formation energy", "method": {"name": "r²SCAN", "program": "dft", "known_error": "On alloys and other crystals with few anions or none in our tests, it missed measured formation enthalpies by 0.05 eV per atom and volumes by 1.5% on average. Its competing phases and elements may have used one too. Put on one zero, their energies agreed within 0.13 meV per atom in nine of ten, but about one magnetic run in fifty ended in another state."}, "notes": ["The hull is built from a list of measured and predicted phases of these elements, in the same method. Most of those were relaxed by a learned potential and then loosely by DFT, which in a few left the potential's cell as it was.", "The formation energy is relative to fcc Al and diamond Ge.", "Our list of phases has no other structure of this formula, so none was compared."], "caution": "Some of these results are doubtful; see the notes after them.", "values": {"formation_energy_eV_per_atom": 0.051, "energy_above_hull_meV_per_atom": 51, "cohesive_energy_eV_per_atom": 3.68, "band_gap_eV": 0.0, "states_at_fermi_level_per_eV_per_atom": 0.02, "unenhanced_sommerfeld_coefficient_mJ_per_K2_per_mol_of_atoms": 0.05, "density_g_per_cm3": 3.91, "volume_Å3_per_atom": 21.17, "magnetic_order": "none", "dimensions_of_bonding": 3, "is_polar": false, "nearest_neighbours_Å": {"Al–Ge": 2.49}, "neighbours": {"Al": "5 Ge (4 at 2.49 to 2.76 and 1 at 3.18 Å) and 1 Al at 2.78 Å", "Ge": "5 Al (4 at 2.49 to 2.76 and 1 at 3.18 Å) and 1 Ge at 2.55 Å"}, "lowest_mixture_of_other_formulas": [{"formula": "Al", "share_of_atoms": 0.5}, {"formula": "Ge", "share_of_atoms": 0.5}], "energy_above_that_mixture_meV_per_atom": 51}, "structure": {"cell": {"a": 4.242, "b": 4.25, "c": 5.83, "alpha": 69.37, "beta": 72.01, "gamma": 60.81}, "sites": [["Al", "2i", 0.2377, 0.1179, 0.3067], ["Ge", "2i", 0.0796, 0.1924, 0.7865]], "relaxed_in": "r²SCAN", "before_relaxation": {"source": "a calculated one from the Alexandria database", "space_group": "P-1", "cell": {"a": 4.277, "b": 4.291, "c": 5.837, "alpha": 69.38, "beta": 72.17, "gamma": 61.06}, "sites": [["Al", "2i", 0.2318, 0.1174, 0.3023], ["Ge", "2i", 0.0879, 0.1948, 0.7871]]}}, "notes_on_the_results": {"notes": ["DFT reaches this structure both by itself and after a learned potential has taken the relaxation's first steps. No distortion of lower symmetry was looked for, except any that an order of spins or orbitals brings, so the crystal may be unstable against one.", "The states at the Fermi level are averaged over about 0.1 eV. The mesh of k-points doesn't resolve so few, so they and the Sommerfeld coefficient are only rough.", "No moments survive from a start with parallel spins.", "It has no gap, as the valence and conduction bands overlap, by at least 0.17 eV.", "Its bands, in r²SCAN, touch or overlap only slightly, and that functional can close a real gap."]}, "run_times": {"relaxation_and_ground_state": ["The learned potential PET-MAD, first guess at the structure, which DFT may not use (4 atoms): 11 s on 4 vCPUs (Intel Xeon).", "r²SCAN single point, 3 runs (4 atoms, spin-polarised): from 5 s to 23 s (both of those: 120 k-points) on 4 vCPUs, summing to 41 s.", "r²SCAN single point (4 atoms, 400 k-points, light settings): 3 s on one H100 GPU.", "r²SCAN relaxation, 2 runs (4 atoms): 8 s (120 k-points, 5 steps) and 19 s (486 k-points, 10 steps) on 4 vCPUs.", "r²SCAN relaxation (4 atoms, 2,560 k-points, 7 steps): 39 s on 16 vCPUs (Intel Xeon).", "r²SCAN single point with band energies, 4 runs (4 atoms, 567 k-points): from 7 s (bands at 30 k-points) to 41 s (bands at 2,466 k-points) on 4 vCPUs, summing to 1.7 min.", "r²SCAN single point with band energies (4 atoms, 567 k-points, bands at 2,466 k-points): 3 s on one H100 GPU.", "Together these used 23 vCPU-minutes and 6 s of an H100."]}}